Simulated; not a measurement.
{"formula": "Y2Ir2In", "space_group": "Immm", "property": "electric field gradients and quadrupole couplings", "method": {"name": "r²SCAN", "program": "dft", "known_error": "These runs use's own PAW data, which differ from the ground state's."}, "notes": ["The gradients are for atoms at rest. Vzz is the tensor's principal value of largest size. A coupling is the size of eQVzz/h, for the isotope's tabulated quadrupole moment Q (Stone, IAEA, INDC(NDS)-0833, 2021).", "Spin–orbit coupling is left out, which can move the gradients at and beside Ir and In. In our tests it moved some heavy elements' by next to nothing, and Bi's in Bi₂Se₃ by over half."], "caution": "Some of these results are doubtful; see the notes after them.", "structure": {"cell": {"a": 4.376, "b": 5.892, "c": 8.336}, "sites": [["Y", "4i", 0, 0, 0.2948], ["Ir", "4g", 0, 0.2829, 0], ["In", "2b", 0, 0.5, 0.5]], "relaxed_in": "r²SCAN", "starting_structure": "a calculated one from the Open Quantum Materials Database"}, "values": {"sites": {"Y": {"Vzz_1e21_V_per_m2": -6.5, "asymmetry": 0.43}, "Ir": {"Vzz_1e21_V_per_m2": -23.1, "asymmetry": 0.83, "Vzz_axis": "along b (towards a neighbouring Ir)", "isotope": "191Ir", "quadrupole_coupling_size_MHz": 456, "highest_NQR_line_MHz": 253}, "In": {"Vzz_1e21_V_per_m2": 22.3, "asymmetry": 0.63, "isotope": "115In", "quadrupole_coupling_size_MHz": 416, "highest_NQR_line_MHz": 67.1}}}, "ground_state": {"method": "r²SCAN", "program": "dft", "energy_above_hull_meV_per_atom": 0, "magnetic_order": "none"}, "notes_on_the_results": {"notes": ["By Löwdin's projections in the DFT code, Ir's d orbitals hold 8.14 electrons, and dxy + dx²−y² − (dxz + dyz)/2 − dz² is +0.17, with z along the axis of Vzz. These counts move charge from anions to cations, so they compare only between sites with like neighbours, and to about 0.03 electron. A positive imbalance makes Vzz more positive, but uneven p orbitals, which aren't counted, often outweigh it.", "The gradient at Ir is less sure than the known error says.", "At Y and In, a coarser mesh of k-points may change the gradient by up to a quarter, or by 0.04 × 10²¹ V/m² where it is small.", "Where the asymmetry is near 1, Vzz's sign and axis say little."]}, "run_times": {"this_property": ["r²SCAN single point with electric field gradients (5 atoms, 4,000 k-points): 51 s on 4 vCPUs (Intel Xeon).", "r²SCAN single point with electric field gradients on a coarser k-mesh as a check (5 atoms, 1,728 k-points): 32 s on 4 vCPUs (Intel Xeon).", "r²SCAN single point (5 atoms, 864 k-points): 19 s on 4 vCPUs (AMD EPYC).", "Together these used 6.8 vCPU-minutes."]}}